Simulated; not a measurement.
{"film": "amorphous SiOₓ with x = 1.75", "gas": "NH₃", "bond": "Si–O", "reaction": "Si–O + NH₃ → Si–NH₂ + H–O", "method": "Plane-wave PAW DFT in VASP 6.6.1, at Γ, in fixed periodic cells with one molecule and no spin. The learned potential PET-MAD, with D3(BJ), proposed paths from each bond's roomiest sides, chose the bonds that DFT repeats, and chose the optimiser's steps. r²SCAN+rVV10 converged every minimum and saddle on its own forces at 400 eV, and relaxed down both sides of each saddle. Vibrations, and the energies that an outcome or a doubt quotes, are also at those settings. The other energies are single points at those structures, at 600 eV and with harder PAW datasets for most non-metals, in r²SCAN+rVV10, r²SCAN, rev-vdW-DF2 and PBE0-D3(BJ), of which the last three may prefer other structures. The top and the products were also tried as a triplet and with opposed spins, in r²SCAN+rVV10.", "cells": "The film is modelled by 5 periodic cells, with no surface, which were chosen from 12 for a low energy and a wide gap. Each was built from chosen groups, with no dangling bond, by Wooten, Winer and Weaire's bond switching on our own rough springs, at a chosen 2.2 g/cm³, so its chemistry is assumed, and a deposited film has more defects. The learned potential PET-MAD-S 1.6 then relaxed each, with or without a brief anneal, and kept whichever of 30 or more local disturbances lowered it, and r²SCAN+rVV10 relaxed it to zero stress. This record uses 3 of them, with their atoms relaxed again in VASP.", "atoms_in_a_cell": {"Si": 40, "O": 70}, "check_against_measurements": "These reactions missed our check against the literature, which is thin, and covers only H₂O and H₂ at Si–O, Ge–O, Si–Si and Si–N. With zero-point energies, r²SCAN+rVV10's lowest energies of reaction were 0.5 to 1.6 eV under four measured enthalpies, in silica, a sodium silicate and amorphous silicon, with one sign right. That mean error of 1.1 eV, or 530% of their size, misses both our first mark of 35% and the looser 0.3 eV that replaced it. Looking afterwards, we found each measured value between our lowest and typical ones, so these quickly made cells' most strained bonds are probably weaker than those that such measurements see. Only two of three measured orders were right, as H₂ came out harder to free from silicon than from its nitride. Two barriers met their mark of 25% on average, which says little: H₂'s release from silicon was 36% too high, and SiO₂'s typical barrier for H₂O matched a value that a model only extrapolates from the growth of cracks.", "known_errors": "In 14 such reactions of small molecules, all four functionals put the top too low against CCSD(T), by 0.16 to 0.23 eV on average (12 to 18%). So their agreement doesn't bound the error, and a rate may be 10³ to 10⁴ times too high at 25 °C, though tunnelling would raise the true one. Their energies of reaction were 0.03 to 0.05 eV off (4 to 8%). At 26 bonds in films, none of them a sulphide or selenide, our second DFT code agreed in r²SCAN+rVV10 to about 0.01 eV (1 to 2%). So did a 2×2×2 mesh, but for In₂O₃ and silicon's Si–Si, where it was 0.05 to 0.08 eV higher (3 to 13%). The search can miss the molecule's lowest pose near a bond, which leaves a barrier too low. The rest is by the learned potential. In a cell twice as wide, tops moved by 0.05 eV on average (3%) and products by 0.08 eV (13%), mostly down. The choice of random bonds leaves a typical value unsure by about 0.2 eV (11% of a top, and 27% of an energy of reaction), and a lowest value depends on these cells' few most strained bonds. In eight cases of silicon's compounds with no metal, a search with twice the effort moved no lowest or median top or energy of reaction by over 0.07 eV (7% of their mean size).", "definitions": "The molecule H–Y splits across one of the film's bonds M–X, to give M–Y and X–H. Here M is Si, X is O, and Y is the molecule's N. Energies over the free gas include the strain of making room in a cell of fixed volume, which a surface would spare, and which can outweigh the bonds' own energies in a dense film or for a large molecule. The molecule reacts alone, inside the film. A second molecule, a surface, a charge or a radical can lower the barrier greatly. Other reactions, as where H goes to an atom that isn't bonded to M, weren't searched, and may be easier or end lower. These products too may lie lower once they have moved further apart. The top is the path's highest saddle, and the barrier counts from the lowest minimum found before it, which is usually the intact molecule near the bond or bound to M. Its way through the film to that minimum isn't included, and may be the slower step. The potential also proposed other forms of the molecule and of the products near the path's two ends, and the ways between those and the path weren't followed. The energy of reaction is that of the products' lowest form found. Where the film relaxed lower once the gas was taken away, energies count from that. Rates are for one bond, by harmonic transition-state theory, with no tunnelling or back reaction. Only the molecule, M, X and X's own H vibrate, none more softly than 60 cm⁻¹. A prefactor goes with the barrier as given, and so holds the zero-point term. The rate at 1 bar is the rate once there times the chance that a molecule is there, in equilibrium with an ideal gas, and free energies have each gas at 1 bar. The film needn't last at these temperatures.", "search": "The cells have 420 such bonds. The potential searched 24 at random, and 24 more whose tops or products were their cell's lowest in a quicker look at the rest. At the random ones it found a saddle at 22 and products that didn't last at 2. Those counts aren't DFT's. At each bond with a barrier the potential then tried eight more poses of the intact molecule, and any in which the film had moved far or settled was passed over. DFT relaxed the lowest if it looked likely to add at least 0.08 eV and a tenth to the barrier, beyond any lasting change of the film at the path's start. ", "summary_eV": {"the lowest top over the free gas": {"r²SCAN+rVV10": 0.4, "r²SCAN": 0.61, "rev-vdW-DF2": 0.39, "PBE0-D3(BJ)": 0.4}, "the barrier at the bond with the lowest top": {"r²SCAN+rVV10": 1.01, "r²SCAN": 1.01, "rev-vdW-DF2": 1.02, "PBE0-D3(BJ)": 1.0}, "the lowest energy of reaction": {"r²SCAN+rVV10": -0.24, "r²SCAN": 0.0, "rev-vdW-DF2": -0.08, "PBE0-D3(BJ)": -0.22}, "a typical top over the free gas": {"r²SCAN+rVV10": 1.86, "r²SCAN": 2.13, "rev-vdW-DF2": 1.84, "PBE0-D3(BJ)": 1.89, "note": "It's over 3 bonds. M and X stay bonded at 1 of them."}, "a typical barrier": {"r²SCAN+rVV10": 2.26, "r²SCAN": 2.28, "rev-vdW-DF2": 2.16, "PBE0-D3(BJ)": 2.25, "note": "It's over 3 bonds. M and X stay bonded at 1 of them."}, "a typical energy of reaction": {"r²SCAN+rVV10": 1.1, "r²SCAN": 1.37, "rev-vdW-DF2": 1.15, "PBE0-D3(BJ)": 1.1, "note": "It's over 3 bonds. M and X stay bonded at 1 of them."}}, "methods_agree_on": {"the sign of the lowest energy of reaction": false, "the sign of a typical energy of reaction": true, "the order of the bonds' tops": true, "the order of their energies of reaction": true}, "bonds": [{"cell": 1, "atoms_M_and_X": [12, 43], "chosen_for": "being typical", "outcome": "The path has one saddle. The barrier counts from another minimum of the molecule's, which lies 0.21 eV under the path's start. The molecule rests on another atom than M, and the barrier includes its move from there, where it may split more easily. With the rest of the film held, the reacting atoms have no unstable vibration at the top, so their softest stands in for it, and any rate is rougher. The products' lowest form is 0.05 eV under the path's own end.", "over_the_free_gas_and_the_bare_film_eV": {"before the top": {"r²SCAN+rVV10": -0.53, "r²SCAN": -0.29, "rev-vdW-DF2": -0.48, "PBE0-D3(BJ)": -0.5}, "top": {"r²SCAN+rVV10": 1.63, "r²SCAN": 1.88, "rev-vdW-DF2": 1.63, "PBE0-D3(BJ)": 1.64}, "products": {"r²SCAN+rVV10": 1.08, "r²SCAN": 1.35, "rev-vdW-DF2": 1.23, "PBE0-D3(BJ)": 1.08}}, "barrier_eV": {"r²SCAN+rVV10": 2.16, "r²SCAN": 2.17, "rev-vdW-DF2": 2.12, "PBE0-D3(BJ)": 2.13}, "r²SCAN+rVV10": {"zero-point_energies_to_add_eV": {"before the top": 0.14, "top": 0.03, "products": 0.09}, "bare_film": {"M's_neighbours_Å": "O 1.61, O 1.61, O 1.62, O 1.64", "X's_neighbours_Å": "Si 1.61, Si 1.63", "angles_at_X_from_M_degrees": [142], "distances_Å": {"M–X": 1.61}, "Bader_charges": {"M": 3.26, "X": -1.64}, "gap_at_Γ_eV": {"r²SCAN+rVV10": 5.02, "PBE0-D3(BJ)": 6.75}}, "before the top": {"distances_Å": {"M–X": 1.62, "M–Y": 4.88, "Y–H": 1.02, "X–H": 3.1}, "Bader_charges": {"M": 3.26, "X": -1.64, "Y": -1.28, "H": 0.43}, "Y's_neighbours_Å": "H 1.02, H 1.02, H 1.02, Si 2.08", "other_bonds_changed": {"made": {"Si–N(Y)": 1}}, "gap_at_Γ_eV": {"r²SCAN+rVV10": 4.98, "PBE0-D3(BJ)": 6.71}}, "top": {"distances_Å": {"M–X": 2.27, "M–Y": 1.78, "Y–H": 1.47, "X–H": 1.06}, "Bader_charges": {"M": 3.22, "X": -1.52, "Y": -1.59, "H": 0.63}, "gap_at_Γ_eV": {"r²SCAN+rVV10": 4.9, "PBE0-D3(BJ)": 6.68}}, "products": {"distances_Å": {"M–X": 3.02, "M–Y": 1.69, "Y–H": 2.78, "X–H": 0.97}, "Bader_charges": {"M": 3.22, "X": -1.49, "Y": -1.65, "H": 0.67}, "Y's_neighbours_Å": "H 1.01, H 1.02, Si 1.69", "gap_at_Γ_eV": {"r²SCAN+rVV10": 5.03, "PBE0-D3(BJ)": 6.75}}, "atoms_about_M_at_the_top_Å": "Si(M) 0.00 0.00 0.00; O -1.57 -0.39 0.17; O -0.09 1.57 0.47; O 0.51 -0.06 -1.56; N(Y) 0.69 -1.44 0.78; H(H) 1.84 -0.54 0.95; O(X) 2.09 0.46 0.73; H 0.96 -2.15 0.10; H 0.14 -1.88 1.51; Si -0.36 2.94 -0.37; Si 1.99 -0.01 -2.24; O 2.93 -1.00 -1.38; Si 2.85 1.13 2.00; O 2.36 2.63 2.28; O 2.60 0.18 3.31; O 4.81 -0.74 0.63; Si 4.96 0.70 1.40", "rates": {"25 °C": {"log10_prefactor_per_s": 14.2, "log10_rate_once_there_per_s": -22.3, "log10_rate_at_1_bar_per_s": -23.3, "its_range_over_the_methods": [-27.5, -23.3], "free_energy_of_reaction_eV": 1.63}, "400 °C": {"log10_prefactor_per_s": 13.2, "log10_rate_once_there_per_s": -3.0, "log10_rate_at_1_bar_per_s": -7.8, "its_range_over_the_methods": [-9.7, -7.8], "free_energy_of_reaction_eV": 2.24}, "900 °C": {"log10_prefactor_per_s": 12.9, "log10_rate_once_there_per_s": 3.6, "log10_rate_at_1_bar_per_s": -2.4, "its_range_over_the_methods": [-3.5, -2.4], "free_energy_of_reaction_eV": 3.0}}}}, {"cell": 1, "atoms_M_and_X": [34, 71], "chosen_for": "being typical", "outcome": "The path has one saddle.", "over_the_free_gas_and_the_bare_film_eV": {"before the top": {"r²SCAN+rVV10": -0.56, "r²SCAN": -0.33, "rev-vdW-DF2": -0.49, "PBE0-D3(BJ)": -0.5}, "top": {"r²SCAN+rVV10": 2.06, "r²SCAN": 2.31, "rev-vdW-DF2": 2.01, "PBE0-D3(BJ)": 2.08}, "products": {"r²SCAN+rVV10": 1.17, "r²SCAN": 1.43, "rev-vdW-DF2": 1.2, "PBE0-D3(BJ)": 1.19}}, "barrier_eV": {"r²SCAN+rVV10": 2.62, "r²SCAN": 2.64, "rev-vdW-DF2": 2.5, "PBE0-D3(BJ)": 2.58}, "r²SCAN+rVV10": {"zero-point_energies_to_add_eV": {"before the top": 0.06, "top": 0.02, "products": 0.12}, "top's_imaginary_wavenumber_with_the_rest_of_the_film_held_per_cm": 325, "bare_film": {"M's_neighbours_Å": "O 1.62, O 1.63, O 1.63, Si 2.31", "X's_neighbours_Å": "Si 1.62, Si 1.63", "angles_at_X_from_M_degrees": [144], "distances_Å": {"M–X": 1.63}, "Bader_charges": {"M": 2.57, "X": -1.64}, "gap_at_Γ_eV": {"r²SCAN+rVV10": 5.02, "PBE0-D3(BJ)": 6.75}}, "before the top": {"distances_Å": {"M–X": 1.62, "M–Y": 3.81, "Y–H": 1.02, "X–H": 4.21}, "Bader_charges": {"M": 2.58, "X": -1.64, "Y": -1.2, "H": 0.4}, "Y's_neighbours_Å": "H 1.02, H 1.02, H 1.02", "gap_at_Γ_eV": {"r²SCAN+rVV10": 5.02, "PBE0-D3(BJ)": 6.74}}, "top": {"distances_Å": {"M–X": 2.05, "M–Y": 1.85, "Y–H": 1.65, "X–H": 1.04}, "Bader_charges": {"M": 2.7, "X": -1.5, "Y": -1.55, "H": 0.63}, "gap_at_Γ_eV": {"r²SCAN+rVV10": 4.94, "PBE0-D3(BJ)": 6.69}}, "products": {"distances_Å": {"M–X": 2.87, "M–Y": 1.78, "Y–H": 3.27, "X–H": 0.97}, "Bader_charges": {"M": 2.39, "X": -1.45, "Y": -1.63, "H": 0.64}, "Y's_neighbours_Å": "H 1.02, H 1.02, Si 1.78, Si 2.09", "other_bonds_changed": {"made": {"Si–N(Y)": 1}}, "gap_at_Γ_eV": {"r²SCAN+rVV10": 5.09, "PBE0-D3(BJ)": 6.81}}, "atoms_about_M_at_the_top_Å": "Si(M) 0.00 0.00 0.00; O 0.57 1.50 -0.43; O 1.29 -0.27 1.03; N(Y) -1.75 0.31 -0.50; O(X) -1.12 -0.76 1.53; H(H) -1.80 -0.78 0.74; Si 0.08 -1.86 -1.39; H -1.92 0.15 -1.49; H -2.14 1.22 -0.26; Si 0.63 2.18 -1.87; O -1.80 1.68 2.10; Si -2.03 0.15 2.62; O -1.30 -2.11 -2.22; O -3.94 -1.58 0.68; O -1.54 -0.03 4.14; Si -4.11 -0.77 2.10", "rates": {"25 °C": {"log10_prefactor_per_s": 11.9, "log10_rate_once_there_per_s": -32.4, "log10_rate_at_1_bar_per_s": -32.4, "its_range_over_the_methods": [-34.6, -30.3], "free_energy_of_reaction_eV": 1.75}, "400 °C": {"log10_prefactor_per_s": 11.3, "log10_rate_once_there_per_s": -8.3, "log10_rate_at_1_bar_per_s": -10.8, "its_range_over_the_methods": [-12.7, -10.4], "free_energy_of_reaction_eV": 2.38}, "900 °C": {"log10_prefactor_per_s": 11.1, "log10_rate_once_there_per_s": -0.2, "log10_rate_at_1_bar_per_s": -3.9, "its_range_over_the_methods": [-5.0, -3.7], "free_energy_of_reaction_eV": 3.18}}}}, {"cell": 2, "atoms_M_and_X": [31, 98], "chosen_for": "being typical", "outcome": "The path has one saddle. The barrier counts from another minimum of the molecule's, which lies 0.48 eV under the path's start. The molecule rests on another atom than M, and the barrier includes its move from there, where it may split more easily. The products' lowest form is 0.55 eV under the path's own end. M and X stay bonded in the products.", "over_the_free_gas_and_the_bare_film_eV": {"before the top": {"r²SCAN+rVV10": -0.11, "r²SCAN": 0.16, "rev-vdW-DF2": 0.02, "PBE0-D3(BJ)": -0.09}, "top": {"r²SCAN+rVV10": 1.9, "r²SCAN": 2.18, "rev-vdW-DF2": 1.88, "PBE0-D3(BJ)": 1.95}, "products": {"r²SCAN+rVV10": 1.06, "r²SCAN": 1.32, "rev-vdW-DF2": 1.02, "PBE0-D3(BJ)": 1.03}}, "barrier_eV": {"r²SCAN+rVV10": 2.01, "r²SCAN": 2.02, "rev-vdW-DF2": 1.86, "PBE0-D3(BJ)": 2.03}, "r²SCAN+rVV10": {"zero-point_energies_to_add_eV": {"before the top": 0.17, "top": 0.01, "products": 0.14}, "top's_imaginary_wavenumber_with_the_rest_of_the_film_held_per_cm": 592, "bare_film": {"M's_neighbours_Å": "O 1.63, O 1.63, O 1.65, Si 2.38", "X's_neighbours_Å": "Si 1.63, Si 1.63", "angles_at_X_from_M_degrees": [147], "distances_Å": {"M–X": 1.63}, "Bader_charges": {"M": 2.4, "X": -1.64}, "gap_at_Γ_eV": {"r²SCAN+rVV10": 4.66, "PBE0-D3(BJ)": 6.37}}, "before the top": {"distances_Å": {"M–X": 1.63, "M–Y": 3.88, "Y–H": 1.03, "X–H": 3.16}, "Bader_charges": {"M": 2.3, "X": -1.64, "Y": -1.37, "H": 0.46}, "Y's_neighbours_Å": "H 1.02, H 1.02, H 1.03, Si 2.01", "other_bonds_changed": {"made": {"Si–N(Y)": 1}}, "gap_at_Γ_eV": {"r²SCAN+rVV10": 4.61, "PBE0-D3(BJ)": 6.32}}, "top": {"distances_Å": {"M–X": 2.18, "M–Y": 1.82, "Y–H": 1.36, "X–H": 1.13}, "Bader_charges": {"M": 2.44, "X": -1.5, "Y": -1.56, "H": 0.59}, "gap_at_Γ_eV": {"r²SCAN+rVV10": 4.88, "PBE0-D3(BJ)": 6.58}}, "products": {"distances_Å": {"M–X": 2.02, "M–Y": 1.81, "Y–H": 3.24, "X–H": 0.97}, "Bader_charges": {"M": 2.49, "X": -1.47, "Y": -1.64, "H": 0.65}, "Y's_neighbours_Å": "H 1.02, H 1.02, Si 1.81, Si 2.09", "other_bonds_changed": {"made": {"Si–N(Y)": 1}}, "gap_at_Γ_eV": {"r²SCAN+rVV10": 4.82, "PBE0-D3(BJ)": 6.53}}, "atoms_about_M_at_the_top_Å": "Si(M) 0.00 0.00 0.00; O -0.89 -1.02 -0.92; O 0.00 -0.42 1.62; N(Y) -1.13 1.39 0.28; H(H) -0.38 1.85 -0.75; O(X) 0.20 1.43 -1.63; Si 2.33 -0.54 -0.16; H -2.07 1.21 -0.07; H -1.23 1.73 1.24; O 1.37 2.28 1.57; Si -0.58 2.09 -2.89; O 0.11 3.94 0.01; O -0.63 3.70 -2.54; O 0.28 1.73 -4.23; Si -0.77 4.60 -1.18", "rates": {"25 °C": {"log10_prefactor_per_s": 15.1, "log10_rate_once_there_per_s": -18.9, "log10_rate_at_1_bar_per_s": -27.5, "its_range_over_the_methods": [-32.2, -27.1], "free_energy_of_reaction_eV": 1.66}, "400 °C": {"log10_prefactor_per_s": 13.8, "log10_rate_once_there_per_s": -1.3, "log10_rate_at_1_bar_per_s": -9.8, "its_range_over_the_methods": [-11.8, -9.6], "free_energy_of_reaction_eV": 2.31}, "900 °C": {"log10_prefactor_per_s": 13.4, "log10_rate_once_there_per_s": 4.8, "log10_rate_at_1_bar_per_s": -3.5, "its_range_over_the_methods": [-4.7, -3.4], "free_energy_of_reaction_eV": 3.13}}}}, {"cell": 2, "atoms_M_and_X": [35, 102], "chosen_for": "low products", "outcome": "The path has one saddle. The barrier counts from another minimum of the molecule's, which lies 0.41 eV under the path's start. The molecule rests on another atom than M, and the barrier includes its move from there, where it may split more easily.", "over_the_free_gas_and_the_bare_film_eV": {"before the top": {"r²SCAN+rVV10": -0.64, "r²SCAN": -0.42, "rev-vdW-DF2": -0.57, "PBE0-D3(BJ)": -0.63}, "top": {"r²SCAN+rVV10": 0.55, "r²SCAN": 0.8, "rev-vdW-DF2": 0.59, "PBE0-D3(BJ)": 0.58}, "products": {"r²SCAN+rVV10": -0.24, "r²SCAN": 0.0, "rev-vdW-DF2": -0.08, "PBE0-D3(BJ)": -0.22}}, "barrier_eV": {"r²SCAN+rVV10": 1.19, "r²SCAN": 1.22, "rev-vdW-DF2": 1.16, "PBE0-D3(BJ)": 1.21}, "r²SCAN+rVV10": {"zero-point_energies_to_add_eV": {"before the top": 0.16, "top": 0.1, "products": 0.08}, "top's_imaginary_wavenumber_with_the_rest_of_the_film_held_per_cm": 124, "bare_film": {"M's_neighbours_Å": "O 1.61, O 1.63, O 1.63, O 1.63", "X's_neighbours_Å": "Si 1.63, Si 1.64", "angles_at_X_from_M_degrees": [139], "distances_Å": {"M–X": 1.63}, "Bader_charges": {"M": 3.26, "X": -1.63}, "gap_at_Γ_eV": {"r²SCAN+rVV10": 4.66, "PBE0-D3(BJ)": 6.37}}, "before the top": {"distances_Å": {"M–X": 1.61, "M–Y": 3.87, "Y–H": 1.02, "X–H": 2.56}, "Bader_charges": {"M": 3.26, "X": -1.64, "Y": -1.31, "H": 0.45}, "Y's_neighbours_Å": "H 1.02, H 1.02, H 1.02, Si 2.00", "other_bonds_changed": {"made": {"Si–N(Y)": 1}}, "gap_at_Γ_eV": {"r²SCAN+rVV10": 4.11, "PBE0-D3(BJ)": 5.83}}, "top": {"distances_Å": {"M–X": 2.51, "M–Y": 1.83, "Y–H": 1.05, "X–H": 1.69}, "Bader_charges": {"M": 3.22, "X": -1.54, "Y": -1.52, "H": 0.55}, "gap_at_Γ_eV": {"r²SCAN+rVV10": 4.37, "PBE0-D3(BJ)": 6.13}}, "products": {"distances_Å": {"M–X": 3.45, "M–Y": 1.71, "Y–H": 1.75, "X–H": 1.0}, "Bader_charges": {"M": 3.23, "X": -1.49, "Y": -1.65, "H": 0.65}, "Y's_neighbours_Å": "H 1.02, H 1.02, Si 1.71", "gap_at_Γ_eV": {"r²SCAN+rVV10": 4.65, "PBE0-D3(BJ)": 6.36}}, "atoms_about_M_at_the_top_Å": "Si(M) 0.00 0.00 0.00; O 1.57 -0.06 -0.29; O -0.26 1.36 0.84; O -0.43 -1.20 1.01; N(Y) -0.98 -0.67 -1.40; H(H) -0.54 -0.16 -2.21; H -1.95 -0.34 -1.39; H -0.97 -1.70 -1.47; O(X) 0.09 1.41 -2.08; Si 0.79 2.42 1.56; Si 2.61 -1.03 -1.03; Si -1.09 2.44 -2.25; O -2.51 1.74 -1.70; O 0.26 -2.39 -3.82; O -1.40 3.03 -3.76", "rates": {"25 °C": {"log10_prefactor_per_s": 13.7, "log10_rate_once_there_per_s": -6.5, "log10_rate_at_1_bar_per_s": -6.6, "its_range_over_the_methods": [-10.1, -6.6], "free_energy_of_reaction_eV": 0.29}, "400 °C": {"log10_prefactor_per_s": 13.2, "log10_rate_once_there_per_s": 4.3, "log10_rate_at_1_bar_per_s": 0.0, "its_range_over_the_methods": [-1.9, 0.0], "free_energy_of_reaction_eV": 0.89}, "900 °C": {"log10_prefactor_per_s": 13.1, "log10_rate_once_there_per_s": 7.9, "log10_rate_at_1_bar_per_s": 2.1, "its_range_over_the_methods": [1.0, 2.1], "free_energy_of_reaction_eV": 1.64}}}}, {"cell": 3, "atoms_M_and_X": [10, 82], "chosen_for": "a low top", "outcome": "The path has one saddle.", "over_the_free_gas_and_the_bare_film_eV": {"before the top": {"r²SCAN+rVV10": -0.62, "r²SCAN": -0.4, "rev-vdW-DF2": -0.63, "PBE0-D3(BJ)": -0.6}, "top": {"r²SCAN+rVV10": 0.4, "r²SCAN": 0.61, "rev-vdW-DF2": 0.39, "PBE0-D3(BJ)": 0.4}, "products": {"r²SCAN+rVV10": 0.01, "r²SCAN": 0.21, "rev-vdW-DF2": 0.06, "PBE0-D3(BJ)": -0.02}}, "barrier_eV": {"r²SCAN+rVV10": 1.01, "r²SCAN": 1.01, "rev-vdW-DF2": 1.02, "PBE0-D3(BJ)": 1.0}, "r²SCAN+rVV10": {"zero-point_energies_to_add_eV": {"before the top": 0.14, "top": -0.02, "products": 0.08}, "top's_imaginary_wavenumber_with_the_rest_of_the_film_held_per_cm": 724, "bare_film": {"M's_neighbours_Å": "O 1.61, O 1.62, O 1.63, O 1.63", "X's_neighbours_Å": "Si 1.63, Si 1.63", "angles_at_X_from_M_degrees": [137], "distances_Å": {"M–X": 1.63}, "Bader_charges": {"M": 3.27, "X": -1.62}, "gap_at_Γ_eV": {"r²SCAN+rVV10": 4.81, "PBE0-D3(BJ)": 6.54}}, "before the top": {"distances_Å": {"M–X": 1.72, "M–Y": 1.95, "Y–H": 1.02, "X–H": 2.39}, "Bader_charges": {"M": 3.26, "X": -1.62, "Y": -1.39, "H": 0.49}, "Y's_neighbours_Å": "H 1.02, H 1.02, H 1.03, Si 1.95", "gap_at_Γ_eV": {"r²SCAN+rVV10": 4.85, "PBE0-D3(BJ)": 6.58}}, "top": {"distances_Å": {"M–X": 2.29, "M–Y": 1.8, "Y–H": 1.23, "X–H": 1.25}, "Bader_charges": {"M": 3.23, "X": -1.52, "Y": -1.54, "H": 0.59}, "gap_at_Γ_eV": {"r²SCAN+rVV10": 4.89, "PBE0-D3(BJ)": 6.62}}, "products": {"distances_Å": {"M–X": 2.9, "M–Y": 1.72, "Y–H": 1.71, "X–H": 0.99}, "Bader_charges": {"M": 3.23, "X": -1.5, "Y": -1.62, "H": 0.66}, "Y's_neighbours_Å": "H 1.02, H 1.02, Si 1.72", "gap_at_Γ_eV": {"r²SCAN+rVV10": 4.91, "PBE0-D3(BJ)": 6.64}}, "atoms_about_M_at_the_top_Å": "Si(M) 0.00 0.00 0.00; O 0.63 1.19 -0.89; O 0.79 -1.41 0.00; O -1.37 -0.35 -0.81; N(Y) -0.64 0.50 1.61; H(H) 0.54 0.69 1.92; O(X) 1.68 0.65 1.42; H -1.22 1.35 1.58; H -1.14 -0.22 2.13; Si 0.55 -2.73 -0.92; Si 0.57 2.78 -0.93; Si 2.91 -0.19 1.94; O 3.74 -1.06 0.83; O 2.46 -1.25 3.10; O 4.01 0.83 2.58", "rates": {"25 °C": {"log10_prefactor_per_s": 15.1, "log10_rate_once_there_per_s": -2.0, "log10_rate_at_1_bar_per_s": -2.1, "its_range_over_the_methods": [-4.8, -1.9], "free_energy_of_reaction_eV": 0.53}, "400 °C": {"log10_prefactor_per_s": 13.8, "log10_rate_once_there_per_s": 6.2, "log10_rate_at_1_bar_per_s": 2.2, "its_range_over_the_methods": [0.7, 2.3], "free_energy_of_reaction_eV": 1.13}, "900 °C": {"log10_prefactor_per_s": 13.5, "log10_rate_once_there_per_s": 9.1, "log10_rate_at_1_bar_per_s": 3.7, "its_range_over_the_methods": [2.8, 3.7], "free_energy_of_reaction_eV": 1.87}}}}, {"cell": 3, "atoms_M_and_X": [10, 84], "chosen_for": "a low top", "outcome": "The path has one saddle. The products' lowest form is 0.13 eV under the path's own end.", "over_the_free_gas_and_the_bare_film_eV": {"before the top": {"r²SCAN+rVV10": -0.62, "r²SCAN": -0.4, "rev-vdW-DF2": -0.63, "PBE0-D3(BJ)": -0.6}, "top": {"r²SCAN+rVV10": 0.42, "r²SCAN": 0.64, "rev-vdW-DF2": 0.42, "PBE0-D3(BJ)": 0.44}, "products": {"r²SCAN+rVV10": -0.03, "r²SCAN": 0.19, "rev-vdW-DF2": 0.02, "PBE0-D3(BJ)": -0.02}}, "barrier_eV": {"r²SCAN+rVV10": 1.04, "r²SCAN": 1.04, "rev-vdW-DF2": 1.05, "PBE0-D3(BJ)": 1.04}, "r²SCAN+rVV10": {"zero-point_energies_to_add_eV": {"before the top": 0.13, "top": 0.0, "products": 0.06}, "top's_imaginary_wavenumber_with_the_rest_of_the_film_held_per_cm": 508, "bare_film": {"M's_neighbours_Å": "O 1.61, O 1.62, O 1.63, O 1.63", "X's_neighbours_Å": "Si 1.63, Si 1.63", "angles_at_X_from_M_degrees": [140], "distances_Å": {"M–X": 1.63}, "Bader_charges": {"M": 3.27, "X": -1.63}, "gap_at_Γ_eV": {"r²SCAN+rVV10": 4.81, "PBE0-D3(BJ)": 6.54}}, "before the top": {"distances_Å": {"M–X": 1.71, "M–Y": 1.95, "Y–H": 1.02, "X–H": 2.36}, "Bader_charges": {"M": 3.26, "X": -1.64, "Y": -1.39, "H": 0.48}, "Y's_neighbours_Å": "H 1.02, H 1.02, H 1.03, Si 1.95", "gap_at_Γ_eV": {"r²SCAN+rVV10": 4.85, "PBE0-D3(BJ)": 6.58}}, "top": {"distances_Å": {"M–X": 2.35, "M–Y": 1.8, "Y–H": 1.18, "X–H": 1.31}, "Bader_charges": {"M": 3.23, "X": -1.53, "Y": -1.54, "H": 0.58}, "gap_at_Γ_eV": {"r²SCAN+rVV10": 4.9, "PBE0-D3(BJ)": 6.63}}, "products": {"distances_Å": {"M–X": 2.59, "M–Y": 1.68, "Y–H": 3.48, "X–H": 0.97}, "Bader_charges": {"M": 3.23, "X": -1.46, "Y": -1.66, "H": 0.66}, "Y's_neighbours_Å": "H 1.01, H 1.01, Si 1.68", "gap_at_Γ_eV": {"r²SCAN+rVV10": 4.82, "PBE0-D3(BJ)": 6.58}}, "atoms_about_M_at_the_top_Å": "Si(M) 0.00 0.00 0.00; O 0.29 -1.55 -0.30; O 0.09 1.06 -1.21; O 1.22 0.44 0.99; N(Y) -1.43 0.30 1.05; H(H) -2.10 -0.13 0.17; O(X) -2.02 -0.56 -1.06; H -1.60 1.29 1.23; H -1.44 -0.21 1.94; Si 2.44 -0.39 1.60; Si -0.02 2.65 -1.32; Si -0.06 -2.79 -1.28; Si -3.44 -0.88 -1.67; O -4.53 -0.38 -0.56; O -3.65 -2.48 -1.89; O -3.71 -0.23 -3.12", "rates": {"25 °C": {"log10_prefactor_per_s": 14.8, "log10_rate_once_there_per_s": -2.8, "log10_rate_at_1_bar_per_s": -2.9, "its_range_over_the_methods": [-5.6, -2.9], "free_energy_of_reaction_eV": 0.47}, "400 °C": {"log10_prefactor_per_s": 13.6, "log10_rate_once_there_per_s": 5.8, "log10_rate_at_1_bar_per_s": 1.9, "its_range_over_the_methods": [0.3, 1.9], "free_energy_of_reaction_eV": 1.01}, "900 °C": {"log10_prefactor_per_s": 13.3, "log10_rate_once_there_per_s": 8.8, "log10_rate_at_1_bar_per_s": 3.5, "its_range_over_the_methods": [2.6, 3.5], "free_energy_of_reaction_eV": 1.68}}}}], "run_times": ["r²SCAN+rVV10 relaxation of the film alone, in VASP, 3 runs (110 atoms): 232 to 290 s each on 16 vCPUs (AMD EPYC, Intel Xeon).", "a search for the reaction's paths with the learned potential PET-MAD and D3(BJ), 3 runs (114 atoms): 3,197 to 5,772 s each on 8 vCPUs (AMD EPYC, Intel Xeon).", "r²SCAN+rVV10 search for the saddle and its two sides, in VASP, with the learned potential PET-MAD choosing the steps, 6 runs (114 atoms): 1,553 to 2,830 s each on 16 vCPUs (AMD EPYC, Intel Xeon).", "r²SCAN+rVV10 relaxation of the products, in VASP, with the learned potential PET-MAD choosing the steps, 6 runs (114 atoms): 207 to 313 s each on 16 vCPUs (AMD EPYC).", "r²SCAN+rVV10 relaxation of the film once the gas is taken out, in VASP, with the learned potential PET-MAD choosing the steps, 6 runs (110 atoms): 240 to 497 s each on 16 vCPUs (AMD EPYC, Intel Xeon).", "a search for the molecule's other poses with the learned potential PET-MAD and D3(BJ), 6 runs (114 atoms): 98 to 222 s each on 4 vCPUs (AMD EPYC, Intel Xeon).", "single points in r²SCAN+rVV10, then rev-vdW-DF2, then r²SCAN, then PBE0-D3(BJ), in VASP, 22 runs (4 to 114 atoms): 165 to 1,755 s each on 16 vCPUs (AMD EPYC, Intel Xeon).", "r²SCAN+rVV10 vibrations of the reacting atoms, by finite differences, in VASP, 24 runs (110 to 114 atoms): 633 to 3,450 s each on 16 vCPUs (AMD EPYC, Intel Xeon).", "r²SCAN+rVV10 single points with no spin, opposed spins and as a triplet, in VASP, 12 runs (114 atoms): 425 to 851 s each on 16 vCPUs (AMD EPYC, Intel Xeon).", "r²SCAN+rVV10 relaxation of the intact molecule, in VASP, with the learned potential PET-MAD choosing the steps (114 atoms): 125 s on 16 vCPUs (AMD EPYC).", "r²SCAN+rVV10 relaxation and vibrations of the free gas, in VASP (4 atoms): 650 s on 16 vCPUs (Intel Xeon)."]}